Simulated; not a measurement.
{"material": "HfO2 with La on 3.12% of the cation sites and P on 3.12% of the cation sites, stress-free", "wanted": "its permittivity, stiffness and piezoelectric constants", "series": ["HfO2 with 1 La on cation sites and 1 X on cation sites, in a cell of 32 formula units, stress-free: the element X changes", "Fluorite oxides with 1 La on cation sites and 1 P on cation sites, in a cell of 32 formula units, stress-free: the host changes", "HfO2 with 1 X on cation sites and 1 P on cation sites, in a cell of 32 formula units, stress-free: the element X changes", "HfO2 with n La on cation sites and n P on cation sites, in a cell of 32 formula units, stress-free: the number n changes"], "method": "Plane-wave PAW DFT in our DFT code, at 0 K, in a neutral periodic cell of 32 formula units, Hf30LaPO64, with a smooth cutoff centred at 570 eV (510 in HSE06). Structures were searched with the learned potential PET-MAD, and relaxed on the forces of r²SCAN+rVV10. The cations are in one fixed quasi-random arrangement. The search for the tetragonal phase leans against forms in which Hf and Zr lose their eighth bond, so such a form can lie lower. The cell's edges are relaxed and its angles held, but for the monoclinic one. Values in r²SCAN, PBEsol, LDA and HSE06 are each relaxed again in that functional, on its own lattice. Gaps are between the last filled and the first empty level on four k-points that include Γ, after a search for lower electronic states. Optical permittivities and Born charges are by perturbation theory, on k-points that our DFT code refines. The ions' harmonic response, the stiffness and the Berry phases are by finite differences on the k-point (¼, ¼, ¼), and in HSE06 on those four points.", "definitions": "Permittivities are relative and at fixed strain, stiffnesses are at fixed field, and piezoelectric constants are the proper ones. All are those of one domain, with no part from moving walls, hopping defects or a change of phase. Axes 1, 2 and 3 are x, y and z, which lie along or near each cell's a, b and c. In the polar phase a is the long axis, and c points along the polarisation as counted from the fluorite structure. The tetragonal phase has a cell like the fluorite's, and its fourfold axis is that of its largest shift, which is usually a. d33f is along c, with the plane across it clamped. A mean is a third of the trace. The effective polar frequency is that at which one vibration with all the Born charges' strength would give the ions' part of the permittivity. The shifts are means along axis 3, for a field or a strain along it, and linearity is tested only there. Coordinations are Hoppe's effective ones.", "known_errors": ["Mean errors of r²SCAN+rVV10 against measurements at room temperature, with marks that were set beforehand: monoclinic and polar fluorites' static permittivity, 17% on 4 values (mark 25%); bulk yttria-stabilised zirconia's static permittivity, 21% on 4 values (mark 20%) and 44% on 1 change with doping, which misses; doped tetragonal and cubic films' static permittivity, 41% on 6 values (mark 25%), which misses; yttria-stabilised zirconia's optical permittivity, 9% on 1 value (mark 10%).", "For HfO2 and its alloys alone, the sizes were off by these amounts: static permittivity −31 to +145% (8 values).", "For ZrO2 and its alloys alone, the sizes were off by these amounts: static permittivity −11 to +27% (6 values); optical permittivity +9% (1 value).", "Laboratories differ by up to about half on these permittivities. Stiffnesses, piezoelectric constants, strained films and uncompensated vacancies weren't checked against measurements.", "Against denser k-meshes, in one or two doped cells, the semilocal permittivities, stiffnesses and e33 moved by 0.2% at most, and the shears' e by under 2%, but the one k-point splits tetragonal HfO2's two equal principal values by up to 6%.", "In 16 polar cells VASP, along our DFT code's patterns of shifts, differed on average by 2.9% in the ions' part of ε33, 3.7% in e33 and 0.6% in C33.", "In 3 doped hafnias, the standard deviation between two or three quasi-random arrangements was 0 to 2% in the monoclinic phase's mean static permittivity, 1 to 5% in the polar one's, 18 to 39% in the tetragonal one's and 7 to 43% in e33.", "In 5 doped zirconias, the standard deviation between two or three quasi-random arrangements was 0 to 1% in the monoclinic phase's mean static permittivity, 1 to 10% in the polar one's, 2 to 7% in the tetragonal one's and 3 to 32% in e33."], "doubts": ["Some of these results are doubtful; see the notes after them."], "phases": {"polar orthorhombic (Pca2₁)": {"mean_static_permittivity": {"r²SCAN+rVV10": 22.1, "r²SCAN": 22.9, "PBEsol": 23.5, "LDA": 22.3, "HSE06": 22.2}, "static_permittivity_11_22_33": {"r²SCAN+rVV10": [19.1, 23.9, 23.4], "r²SCAN": [19.6, 24.8, 24.5], "PBEsol": [20.4, 25.7, 24.5], "LDA": [19.5, 24.5, 22.8], "HSE06": [18.9, 23.7, 24.1]}, "mean_optical_permittivity": {"r²SCAN+rVV10": 4.66, "r²SCAN": 4.63, "PBEsol": 5.06, "LDA": 5.09, "HSE06": 4.35}, "e33_C_per_m2": {"r²SCAN+rVV10": -1.23, "r²SCAN": -1.16, "PBEsol": -1.15, "LDA": -1.31, "HSE06": -1.19}, "e31_C_per_m2": {"r²SCAN+rVV10": -1.67, "r²SCAN": -2.01, "PBEsol": -1.64, "LDA": -1.34, "HSE06": -2.08}, "e32_C_per_m2": {"r²SCAN+rVV10": -1.34, "r²SCAN": -1.44, "PBEsol": -1.32, "LDA": -1.23, "HSE06": -1.46}, "e15_C_per_m2": {"r²SCAN+rVV10": -0.16, "r²SCAN": -0.24, "PBEsol": -0.15, "LDA": -0.07, "HSE06": -0.26}, "e24_C_per_m2": {"r²SCAN+rVV10": 0.65, "r²SCAN": 0.62, "PBEsol": 0.69, "LDA": 0.74, "HSE06": 0.51}, "d33_pm_per_V": {"r²SCAN+rVV10": -1.6, "r²SCAN": -1.0, "PBEsol": -1.4, "LDA": -2.2, "HSE06": -1.1}, "d31_pm_per_V": {"r²SCAN+rVV10": -3.6, "r²SCAN": -5.2, "PBEsol": -3.7, "LDA": -2.2, "HSE06": -5.7}, "d32_pm_per_V": {"r²SCAN+rVV10": -1.7, "r²SCAN": -1.8, "PBEsol": -1.8, "LDA": -1.6, "HSE06": -1.7}, "d15_pm_per_V": {"r²SCAN+rVV10": -2.0, "r²SCAN": -3.2, "PBEsol": -2.0, "LDA": -0.9, "HSE06": -3.7}, "d24_pm_per_V": {"r²SCAN+rVV10": 7.4, "r²SCAN": 7.1, "PBEsol": 8.5, "LDA": 8.5, "HSE06": 5.8}, "d33f_pm_per_V": {"r²SCAN+rVV10": -3.36, "r²SCAN": -3.19, "PBEsol": -3.27, "LDA": -3.56, "HSE06": -3.27}, "C11_C22_C33_GPa": {"r²SCAN+rVV10": [351, 371, 370], "r²SCAN": [325, 366, 367], "PBEsol": [335, 353, 353], "LDA": [371, 372, 369], "HSE06": [314, 369, 369]}, "C23_C13_C12_GPa": {"r²SCAN+rVV10": [137, 116, 137], "r²SCAN": [134, 106, 125], "PBEsol": [133, 114, 132], "LDA": [142, 129, 150], "HSE06": [133, 99, 120]}, "C44_C55_C66_GPa": {"r²SCAN+rVV10": [91, 83, 121], "r²SCAN": [89, 75, 115], "PBEsol": [84, 77, 114], "LDA": [89, 87, 124], "HSE06": [90, 72, 114]}, "Hill_bulk_and_shear_moduli_GPa": {"r²SCAN+rVV10": [208, 104], "r²SCAN": [198, 100], "PBEsol": [200, 97], "LDA": [217, 105], "HSE06": [194, 100]}, "gap_eV": {"r²SCAN+rVV10": 4.66, "r²SCAN": 4.69, "PBEsol": 4.09, "LDA": 4.03, "HSE06": 5.86}, "lattice_constants_A": {"r²SCAN+rVV10": [5.252, 5.034, 5.082], "r²SCAN": [5.271, 5.046, 5.097], "PBEsol": [5.248, 5.033, 5.08], "LDA": [5.199, 4.991, 5.035], "HSE06": [5.271, 5.051, 5.1]}, "what_explains_them_in_r²SCAN+rVV10": {"volume_per_cation_site_A3": 33.59, "density_g_per_cm3": 10.117, "by_element": {"La": {"coordination": 6.8, "bond_A": 2.376, "bader_charge_e": 2.15, "mean_born_charge_e": 4.31, "shift_against_O_pm_per_MV_per_cm": 0.94, "shift_against_O_pm_per_percent_of_strain": -1.64}, "Hf": {"coordination": 6.6, "bond_A": 2.126, "bader_charge_e": 2.73, "mean_born_charge_e": 5.2, "shift_against_O_pm_per_MV_per_cm": 0.81, "shift_against_O_pm_per_percent_of_strain": -0.9}, "P": {"coordination": 4.0, "bond_A": 1.569, "bader_charge_e": 3.83, "mean_born_charge_e": 4.11, "shift_against_O_pm_per_MV_per_cm": -0.47, "shift_against_O_pm_per_percent_of_strain": -1.1}, "O": {"coordination": 3.2, "bond_A": 2.091, "bader_charge_e": -1.37, "mean_born_charge_e": -2.57}}, "largest_shear_stress_that_the_held_shape_leaves_GPa": 1.6, "anions'_mean_polar_shift_A": 0.257, "effective_polar_frequency_per_cm": 298, "ions'_part_of_the_permittivity_33": {"linear": 18.7, "between fields of ±1 MV/cm": 18.8}, "with_the_ions_clamped": {"e33_C_per_m2": 0.56, "C33_GPa": 443}, "ions'_part_of_e33_C_per_m2": {"linear": -1.79, "between strains of ±0.5%": -1.79}}}, "tetragonal (P4₂/nmc)": {"mean_static_permittivity": {"r²SCAN+rVV10": 40.8, "r²SCAN": 43.9, "PBEsol": 40.5, "LDA": 41.8, "HSE06": 37.9}, "static_permittivity's_principal_values": {"r²SCAN+rVV10": [21.7, 47.2, 53.6], "r²SCAN": [21.3, 52.5, 58.0], "PBEsol": [23.0, 47.9, 50.6], "LDA": [24.8, 46.6, 54.1], "HSE06": [21.3, 40.1, 52.2]}, "mean_optical_permittivity": {"r²SCAN+rVV10": 4.67, "r²SCAN": 4.64, "PBEsol": 5.07, "LDA": 5.11, "HSE06": 4.37}, "Hill_bulk_and_shear_moduli_GPa": {"r²SCAN+rVV10": [186, 47]}, "gap_eV": {"r²SCAN+rVV10": 5.1, "r²SCAN": 5.13, "PBEsol": 4.5, "LDA": 4.46, "HSE06": 6.26}, "lattice_constants_A": {"r²SCAN+rVV10": [5.194, 5.075, 5.069], "r²SCAN": [5.221, 5.088, 5.083], "PBEsol": [5.186, 5.074, 5.068], "LDA": [5.122, 5.034, 5.024], "HSE06": [5.212, 5.089, 5.085]}, "share_of_Hf_and_Zr_with_eight_bonds_of_those_that_vacancies_allow": {"r²SCAN+rVV10": 0.6, "r²SCAN": 0.53, "PBEsol": 0.57, "LDA": 0.7, "HSE06": 0.53}, "what_explains_them_in_r²SCAN+rVV10": {"volume_per_cation_site_A3": 33.4, "density_g_per_cm3": 10.173, "by_element": {"La": {"coordination": 7.8, "bond_A": 2.411, "bader_charge_e": 2.15, "mean_born_charge_e": 4.21, "shift_against_O_pm_per_MV_per_cm": 11.39}, "Hf": {"coordination": 6.5, "bond_A": 2.128, "bader_charge_e": 2.74, "mean_born_charge_e": 5.23, "shift_against_O_pm_per_MV_per_cm": 3.54}, "P": {"coordination": 4.0, "bond_A": 1.559, "bader_charge_e": 3.87, "mean_born_charge_e": 4.05, "shift_against_O_pm_per_MV_per_cm": 0.16}, "O": {"coordination": 3.1, "bond_A": 2.098, "bader_charge_e": -1.38, "mean_born_charge_e": -2.58}}, "largest_shear_stress_that_the_held_shape_leaves_GPa": 0.3, "anions'_mean_tetragonal_shift_along_a_b_c_A": [0.28, 0.09, 0.03], "effective_polar_frequency_per_cm": 207, "ions'_part_of_the_permittivity_33": {"linear": 44.9, "between fields of ±1 MV/cm": 83.6}}}, "monoclinic (P2₁/c)": {"mean_static_permittivity": {"r²SCAN+rVV10": 18.0, "r²SCAN": 18.4, "PBEsol": 18.6, "LDA": 17.6, "HSE06": 17.7}, "static_permittivity's_principal_values": {"r²SCAN+rVV10": [15.2, 18.4, 20.5], "r²SCAN": [15.5, 18.9, 21.0], "PBEsol": [15.8, 19.0, 21.1], "LDA": [14.9, 18.1, 19.9], "HSE06": [15.1, 18.0, 19.9]}, "mean_optical_permittivity": {"r²SCAN+rVV10": 4.47, "r²SCAN": 4.44, "PBEsol": 4.83, "LDA": 4.87, "HSE06": 4.17}, "Hill_bulk_and_shear_moduli_GPa": {"r²SCAN+rVV10": [195, 85]}, "gap_eV": {"r²SCAN+rVV10": 4.75, "r²SCAN": 4.77, "PBEsol": 4.09, "LDA": 3.99, "HSE06": 5.89}, "lattice_constants_A": {"r²SCAN+rVV10": [5.36, 5.127, 5.15], "r²SCAN": [5.374, 5.142, 5.168], "PBEsol": [5.345, 5.127, 5.172], "LDA": [5.275, 5.077, 5.146], "HSE06": [5.371, 5.152, 5.173]}, "what_explains_them_in_r²SCAN+rVV10": {"angles_deg": [90.0, 90.0, 98.7], "volume_per_cation_site_A3": 34.97, "density_g_per_cm3": 9.716, "by_element": {"La": {"coordination": 6.7, "bond_A": 2.352, "bader_charge_e": 2.14, "mean_born_charge_e": 4.25, "shift_against_O_pm_per_MV_per_cm": 0.72}, "Hf": {"coordination": 6.5, "bond_A": 2.119, "bader_charge_e": 2.72, "mean_born_charge_e": 5.11, "shift_against_O_pm_per_MV_per_cm": 0.59}, "P": {"coordination": 4.0, "bond_A": 1.555, "bader_charge_e": 3.86, "mean_born_charge_e": 3.91, "shift_against_O_pm_per_MV_per_cm": -0.19}, "O": {"coordination": 3.2, "bond_A": 2.087, "bader_charge_e": -1.37, "mean_born_charge_e": -2.52}}, "effective_polar_frequency_per_cm": 329, "ions'_part_of_the_permittivity_33": {"linear": 14.1, "between fields of ±1 MV/cm": 14.1}}}}, "changes": {"from": "HfO2, stress-free", "the polar phase's mean static permittivity": {"r²SCAN+rVV10": 1.2, "r²SCAN": 1.3, "PBEsol": 1.2, "LDA": 1.2, "HSE06": 1.4, "methods_agree_on_the_sign": "yes"}, "the polar phase's e33, in C/m²": {"r²SCAN+rVV10": 0.17, "r²SCAN": 0.11, "PBEsol": 0.19, "LDA": 0.16, "HSE06": 0.11, "methods_agree_on_the_sign": "yes"}, "the polar phase's d33 with its plane clamped, in pm/V": {"r²SCAN+rVV10": 0.06, "r²SCAN": -0.09, "PBEsol": 0.15, "LDA": 0.08, "HSE06": -0.16, "methods_agree_on_the_sign": "no"}, "the tetragonal phase's mean static permittivity": {"r²SCAN+rVV10": -38.8, "r²SCAN": -78.2, "PBEsol": -44.9, "LDA": -14.4, "HSE06": -43.4, "methods_agree_on_the_sign": "yes"}, "the monoclinic phase's mean static permittivity": {"r²SCAN+rVV10": 0.7, "r²SCAN": 0.8, "PBEsol": 0.4, "LDA": 0.1, "HSE06": 0.7, "methods_agree_on_the_sign": "too close to tell"}}, "r²SCAN+rVV10_structure_of_the_polar_phase": {"cell_A": [[10.504, 0.0, 0.0], [0.0, 10.068, 0.0], [0.0, 0.0, 10.164]], "fractional_positions": {"La": "0.9904 0.0015 0.9926", "Hf": "0.9814 0.9902 0.5030; 0.0171 0.7548 0.7436; 0.0130 0.7560 0.2467; 0.9796 0.4743 0.9999; 0.9904 0.4832 0.4990; 0.0181 0.2538 0.7480; 0.0169 0.2578 0.2581; 0.7646 0.9829 0.7459; 0.7638 0.9962 0.2527; 0.7374 0.7560 0.0069; 0.7289 0.7690 0.4921; 0.7669 0.4918 0.2535; 0.7321 0.2596 0.0041; 0.7427 0.2601 0.5093; 0.4864 0.9888 0.0031; 0.4843 0.9986 0.5050; 0.5085 0.7551 0.7468; 0.5156 0.7607 0.2481; 0.4831 0.4871 0.0066; 0.4764 0.5015 0.4945; 0.5177 0.2535 0.7631; 0.5187 0.2586 0.2592; 0.2656 0.9856 0.7554; 0.2660 0.9892 0.2497; 0.2304 0.7488 0.9980; 0.2305 0.7588 0.4963; 0.2690 0.4850 0.7525; 0.2635 0.4905 0.2502; 0.2348 0.2593 0.0069; 0.2392 0.2519 0.4995", "P": "0.7667 0.5396 0.7115", "O": "0.8617 0.8312 0.8643; 0.8785 0.8447 0.6185; 0.8649 0.8569 0.3731; 0.8715 0.8425 0.1298; 0.8983 0.5492 0.7871; 0.8091 0.5903 0.5709; 0.9319 0.5905 0.3260; 0.8138 0.5798 0.0627; 0.8886 0.3105 0.8933; 0.9025 0.3399 0.6114; 0.8643 0.3583 0.3765; 0.8829 0.3566 0.1345; 0.9352 0.0713 0.7739; 0.8079 0.0789 0.5574; 0.9338 0.0898 0.3227; 0.8055 0.0955 0.0849; 0.6154 0.8748 0.8753; 0.6279 0.8961 0.6235; 0.6131 0.8972 0.3754; 0.6327 0.8930 0.1264; 0.6849 0.6400 0.7896; 0.5640 0.6637 0.5637; 0.6825 0.6619 0.3185; 0.5687 0.6564 0.0695; 0.6017 0.3736 0.8982; 0.6848 0.4157 0.6721; 0.6189 0.3970 0.3984; 0.6307 0.3940 0.1413; 0.6825 0.1443 0.8314; 0.5725 0.1711 0.5807; 0.6819 0.1629 0.3305; 0.5619 0.1550 0.0840; 0.3660 0.8497 0.8755; 0.3818 0.8563 0.6253; 0.3655 0.8571 0.3770; 0.3873 0.8540 0.1252; 0.4321 0.5897 0.8266; 0.3137 0.5943 0.5738; 0.4305 0.5920 0.3175; 0.3148 0.5862 0.0725; 0.3626 0.3506 0.8762; 0.4042 0.3649 0.6301; 0.3657 0.3590 0.3777; 0.3813 0.3517 0.1301; 0.4321 0.0866 0.8261; 0.3232 0.0936 0.5833; 0.4308 0.0935 0.3311; 0.3165 0.0849 0.0721; 0.1264 0.8755 0.8642; 0.1302 0.8884 0.6247; 0.1125 0.8928 0.3752; 0.1439 0.8769 0.1310; 0.1676 0.6417 0.8211; 0.0639 0.6538 0.5707; 0.1803 0.6564 0.3222; 0.0578 0.6550 0.0624; 0.1198 0.3906 0.8755; 0.1455 0.3858 0.6261; 0.1184 0.3925 0.3783; 0.1300 0.4039 0.1274; 0.1746 0.1451 0.8374; 0.0759 0.1529 0.5643; 0.1872 0.1578 0.3256; 0.0792 0.1732 0.0925"}}, "notes_on_the_results": {"doubts": ["In every method the tetragonal cell has distorted with the cell's own period, and only 53 to 70% of the Hf and Zr that could have eight bonds keep them. That can halve its permittivity.", "The tetragonal phase's ions don't respond linearly to fields of ±1 MV/cm in r²SCAN+rVV10, so its linear values may hold only for much smaller ones."]}, "run_times": ["one phase's search with PET-MAD, and its r²SCAN+rVV10 relaxations in our DFT code, 6 runs (96 atoms): 168 to 759 s each on 8 vCPUs (AMD EPYC, Intel Xeon).", "r²SCAN+rVV10 relaxations and responses to fields and strains, for 3 phases, in our DFT code (96 atoms): 4,481 s on 16 vCPUs (AMD EPYC).", "the phases relaxed again in r²SCAN, in our DFT code, with steps from PET-MAD (96 atoms): 296 s on 8 vCPUs (AMD EPYC).", "r²SCAN relaxations and responses to fields and strains, for 3 phases, in our DFT code (96 atoms): 2,729 s on 16 vCPUs (Intel Xeon).", "the phases relaxed again in PBEsol, in our DFT code, with steps from PET-MAD (96 atoms): 214 s on 8 vCPUs (Intel Xeon).", "PBEsol relaxations and responses to fields and strains, for 3 phases, in our DFT code (96 atoms): 1,975 s on 16 vCPUs (Intel Xeon).", "the phases relaxed again in LDA, in our DFT code, with steps from PET-MAD (96 atoms): 310 s on 8 vCPUs (Intel Xeon).", "LDA relaxations and responses to fields and strains, for 3 phases, in our DFT code (96 atoms): 1,909 s on 16 vCPUs (AMD EPYC).", "HSE06 relaxations and responses to fields and strains, for 3 phases, in our DFT code (96 atoms): 566 s on one H100."]}